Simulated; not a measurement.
{"formula": "TaNi3Pt4", "space_group": "I4/mmm", "property": "plasma frequency and Fermi velocity", "method": {"name": "r²SCAN", "program": "The DFT code and BoltzTraP2 26.3.1", "known_error": "In our tests on 28 metals, its plasma frequencies missed the measured ones by 13% in the median and were mostly too high, most of all in the magnets Fe and FeSn, at 1.7 and 2.6 times the measured."}, "notes": ["BoltzTraP2 interpolated the bands from 2907 irreducible k-points. The sums over the Fermi surface are at 300 K, without spin–orbit coupling, averaged over magnetic domains. The plasma frequency is Drude's, unscreened. All electrons are taken to have one mean free path λ, which isn't calculated. Correlations that make electrons heavier are left out.", "These are the figures of the magnetic order that is given, and can change much with that order.", "The remaining notes are on the crystal's structure and ground state.", "r²SCAN can give a metal moments that are too large, or that the real one lacks, and can choose the wrong order."], "caution": "The crystal's structure or ground state is in some doubt; see the notes after the results.", "structure": {"cell": {"a": 3.867, "c": 14.806}, "sites": [["Ta", "2a", 0, 0, 0], ["Ni", "2b", 0, 0, 0.5], ["Ni", "4e", 0, 0, 0.2535], ["Pt", "8g", 0, 0.5, 0.1267]], "relaxed_in": "r²SCAN", "starting_structure": "a calculated one from the Alexandria database"}, "values": {"plasma_frequency_eV": 2.84, "rms_fermi_velocity_1e5_m_per_s": 2.64, "resistivity_times_mean_free_path_1e-16_ohm_m2": 17.9, "lowest_plasma_frequency_eV": 2.28, "highest_plasma_frequency_eV": 3.09, "resistivity_times_mean_free_path_along_best_axis_1e-16_ohm_m2": 15.5, "resistivity_times_mean_free_path_along_worst_axis_1e-16_ohm_m2": 26.2}, "ground_state": {"method": "r²SCAN", "program": "dft", "energy_above_hull_meV_per_atom": 29, "magnetic_order": "antiferromagnetic", "kind_of_order_is_decided_in_this_method": false}, "notes_on_the_results": {"notes": ["The plasma frequency is 3.09 eV in the ab plane and 2.28 along c, with a root mean square of 2.84. On their own k-mesh, these sums have 0.61 states per eV and atom at the Fermi level.", "The resistivity times λ is 15.5 × 10⁻¹⁶ Ω m² in the ab plane and 26.2 along c, with a harmonic mean of 17.9.", "The remaining notes are on the crystal's structure and ground state.", "The magnetic order is undecided, since the lowest states are too close to rank with confidence.", "In its magnetic order, a distortion strains the crystal by up to 0.3%, which is averaged out in the structure that is given."]}, "run_times": {"this_property": ["r²SCAN single point with band energies, 11 runs (16 atoms, 400 k-points, spin-polarised): from 47 s (bands at 80 k-points) to 69 s (bands at 272 k-points) on 16 vCPUs (AMD EPYC), summing to 11 min.", "BoltzTraP2, band interpolation and Boltzmann transport, 5 runs (16 atoms): from 6 s (28 bands, 80 irreducible k-points) to 77 s (28 bands, 2,907 irreducible k-points) on 4 vCPUs (AMD EPYC), summing to 1.9 min.", "r²SCAN single point with band energies, 10 runs (16 atoms, 400 k-points, spin-polarised): from 75 s (bands at 323 k-points) to 1.7 min (bands at 320 k-points) on 16 vCPUs (AMD EPYC), summing to 14 min.", "Together these used 6.8 vCPU-hours."]}}